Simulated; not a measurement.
{"formula": "Ba2SrCu3O6", "space_group": "P4/mmm", "property": "orbital make-up of the electronic states", "method": {"name": "r²SCAN+U (U = 3 eV on Cu), with Löwdin's projections of the states", "program": "our DFT code", "known_error": "In our tests on eleven compounds of Cr to Ni, VASP's U, which acts on other orbitals than our DFT code's, gave the d states 1 to 9 points more of the valence edge, in one made the lowest empty state another band's, and moved the d states' centre up by up to 0.4 eV and the anion's p down by up to 0.6 in the five where those were compared, while another choice of orbitals often changes a share by 10 to 60% of itself."}, "notes": ["Our DFT code projects the states on free atoms' orbitals, made orthogonal by Löwdin's method, and our own script averages over energy, so counts and shares are approximate.", "A shell's centre is the mean energy of the middle 80% of its filled states, over all its element's atoms, and its marks are the means around their 10% and 90% points. Its count includes its share of the bonds, so a formally empty shell has one too.", "What a shell has below the lowest energy that is counted, as in the 2s bands of N, O and F, is left out, so its count can be short.", "Energies are from the Fermi level, and states are counted down to −12 eV, or −17 for Ba 5p. A shell may have gaps between its marks, so its centre is a mean and needn't be a level. Weight in a distant band can pull a mark far out, and the centre too.", "The U lowers the filled states of the shell that it acts on and raises the empty ones, so these figures depend on its size.", "Densities of states are of both spins, and are converged to about 5%, except beside narrow peaks and in dips. Those at the Fermi level are averaged over about 0.1 eV, so beside a steep edge they take in its tail.", "The rest of the states lies in shells that aren't named, such as most elements' outer s, or in no orbital, as between the atoms. Most metals' empty p shells aren't projected on, so their neighbours' counts and shares take in part of that weight.", "The empty d shells of Ba and Sr are projected on for the shares, and not for the counts.", "The d shells of Ba and Sr are wide enough to take in part of the neighbours' states, so their weight at the Fermi level can be too high.", "These states are calculated without spin–orbit coupling, which would split Ba 5p.", "The remaining notes are on the crystal's structure and ground state.", "r²SCAN+U can choose the wrong magnetic order, or give one to a crystal that really has none."], "caution": "The crystal's structure or ground state is in some doubt; see the notes after the results.", "values": {"filled_shells": {"Ba 5p": {"electrons_per_atom": 5.9, "centre_eV": -10.97, "lower_mark_eV": -11.2, "upper_mark_eV": -10.0}, "Cu 3d": {"electrons_per_atom": 9.3, "centre_eV": -3.4, "lower_mark_eV": -4.9, "upper_mark_eV": -1.2}, "O 2p": {"electrons_per_atom": 5.2, "centre_eV": -2.15, "lower_mark_eV": -4.9, "upper_mark_eV": -0.5}}, "states_at_the_fermi_level_per_eV_per_atom": 0.39, "mean_states_per_eV_per_atom_in_ranges_from_the_fermi_level": {"−1.5 to 0 eV": 1.03, "−0.3 to 0 eV": 0.57, "0 to 0.3 eV": 0.26, "0 to 1.5 eV": 0.077}, "shares_at_the_fermi_level_percent": {"O 2p": 66, "Cu 3d": 28, "Ba 5d": 2, "the rest": 4}, "states_at_the_fermi_level_per_eV_per_atom_of_its_element": {"Ba 5d": 0.055, "Sr 4d": 0.008, "Cu 3d": 0.43, "O 2p": 0.52}}, "structure": {"cell": {"a": 3.879, "c": 12.301}, "sites": [["Ba", "2g", 0, 0, 0.2999], ["Sr", "1a", 0, 0, 0], ["Cu", "1d", 0.5, 0.5, 0.5], ["Cu", "2h", 0.5, 0.5, 0.1437], ["O", "2h", 0.5, 0.5, 0.3564], ["O", "4i", 0, 0.5, 0.1393]], "relaxed_in": "r²SCAN+U (U = 3 eV on Cu)", "starting_structure": "a calculated one, made by putting other elements into a structure from the Materials Project or the Crystallography Open Database and relaxing it with the learned potential PET-OMat"}, "ground_state": {"method": "r²SCAN+U", "program": "our DFT code", "energy_above_hull_meV_per_atom": 52, "magnetic_order": "antiferromagnetic"}, "notes_on_the_results": {"notes": ["Within 1.5 eV of the Fermi level the density of states, per eV and atom and averaged over about 0.1 eV, is highest (1.53) at −1.05 eV. It stays above half of that from −2.18 to −0.53 eV, which reaches beyond those 1.5 eV. Unaveraged, it is under 0.002, as in a gap or a very light band, from about +0.38 to +0.98 eV.", "The remaining notes are on the crystal's structure and ground state.", "The electrons with a U may settle in several states, and this is the lowest that a search found in this cell.", "The ground state's Fermi level lies about 0.4 eV below a gap of about 0.6 eV, with 2 holes between them for every 24 atoms.", "The crystal comes out as a metal with its U, which suits insulators: a U favours moments, and an order of charges or orbitals that would open a gap can be missed."]}, "run_times": {"this_property": ["Our DFT code, r²SCAN+U single point with density of states, 2 runs (24 atoms, 7×7×7 k-mesh, 12×12×12 k-mesh for the density of states, spin-polarised): 3.2 to 3.4 min each on 16 vCPUs (AMD EPYC).", "Of these, the runs added for the analysis of the shells (methods run: r²SCAN+U) used 52 vCPU-minutes.", "Of these, the runs added for the analysis of the Fermi level (methods run: r²SCAN+U) used 55 vCPU-minutes.", "A calculation may also rest on runs that weren't added for it."]}}